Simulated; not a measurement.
{"formula": "MnWO4", "space_group": "P2/c", "property": "the electronic and static permittivities, Born charges and optical vibrations at Γ", "method": {"name": "the dielectric response, starting from the crystal as relaxed in PBE+D3", "program": "our DFT code", "run_in": "PBE+D3", "as_run": ["Our DFT code calculated the response to a field and the vibrations at Γ by perturbation theory in PBE+D3, for the relaxed crystal, in its magnetic order."], "by_quantity": ["birefringence: PBE+D3, of the electrons alone, at long wavelengths; in size", "refractive index: PBE+D3, of the electrons alone, at long wavelengths"], "in_general": "Perturbation theory gives the electronic permittivity and, except in most magnets, the Born charges. Where it can't take the ground state's functional, another stands in. Harmonic vibrations give the ions' part. Against measurements, r²SCAN's electronic permittivity was typically 5% off (HSE06's 2%), at worst 31% high or 66% low, and the top frequency 3%. Across 120 crystals, r²SCAN's static permittivity was typically 4% off below 20, and 21% above. Our DFT code gives the electrons' response and force constants. A repeat uses VASP. Our own scripts take slopes where runs give only forces or Berry phases, impose symmetry and sum rules, find the modes, and apply Gonze and Lee's formulas.", "caveats": ["In our tests r²SCAN's ε∞ was 7% above measurement in GaAs, but 29% in Cu₂O, whose band edge has d states."]}, "notes": ["Our DFT code calculated the response to a field and the vibrations at Γ by perturbation theory in PBE+D3, for the relaxed crystal, in its magnetic order."], "caution": "Some of these results are doubtful; see the notes after them.", "values": {"electronic_permittivity": 8.52, "static_permittivity": 20.3, "refractive_index": 2.918, "birefringence": 0.441, "lowest_optical_vibration_at_Γ_in_cm⁻¹": 93, "highest_vibration_at_Γ_without_the_longitudinal_shift_in_cm⁻¹": 787, "highest_vibration_at_Γ_with_the_longitudinal_shift_in_cm⁻¹": 791}, "structure": {"cell": {"a": 4.744, "b": 5.749, "c": 4.993, "beta": 91.05}, "sites": [["Mn", "2e", 0, 0.1773, 0.25], ["W", "2f", 0.5, 0.6786, 0.25], ["O", "4g", 0.2434, 0.1245, 0.5997], ["O", "4g", 0.2835, 0.3939, 0.0615]], "relaxed_in": "PBE+D3", "starting_structure": "a measured one from the Crystallography Open Database"}, "notes_on_the_results": {"notes": ["Electronic permittivity ε∞, with the ions held: 7.29 along b, and from 8.39 to 9.87 in the plane of a and c, with a mean of 8.52. Well below the gap and above the vibrations, the mean gives a refractive index of 2.918, and the birefringence is 0.441. In PBE+D3, whose gaps are usually too narrow, the least direct gap is only 1.37 eV, so the index and the figures that follow from it may be too large. In our tests r²SCAN's ε∞ was 7% above measurement in GaAs, but 29% in Cu₂O, whose band edge has d states.", "Born charges in e, as means over directions: Mn +2.76 (principal values +2.52, +2.56 and +3.21), W +6.50 (principal values +5.78, +5.89 and +7.82), O1 −2.10 (principal values −3.91, −1.44 and −0.96), O2 −2.52 (principal values −4.04, −2.55 and −0.98).", "Static permittivity, with the ions free and the cell held: 16.1 along b, and from 20.1 to 24.7 in the plane of a and c, with a mean of 20.3. Of the 11.8 that the ions add to the mean, 2.24 comes from the vibration at 261 cm⁻¹ (kinetic energy 75% O and 16% W), 1.53 from that at 237 cm⁻¹ (85% O and 13% W) and 1.47 from that at 518 cm⁻¹ (89% O and 10% W). The lowest vibration that adds 0.1 or more is at 158 cm⁻¹ (46% O and 44% Mn), and adds 0.59. The polar vibrations' mean frequency, weighted by what each adds and taken over inverse squares, is 254 cm⁻¹.", "Optical vibrations at Γ, without the longitudinal shift, run from 93 to 787 cm⁻¹, and number 33. The lowest one's kinetic energy is 83% W and 10% Mn, and the highest one's 96% O. With the field that a long polar wave brings, the highest frequency in any direction is 791 cm⁻¹."], "on_the_method": {"caveats": ["In PBE+D3, whose gaps are usually too narrow, the least direct gap is only 1.37 eV, so the index and the figures that follow from it may be too large.", "D3's coefficients change steeply with this crystal's size, which may have given it a false cell, energy, modulus or magnetic order."]}}, "run_times": {"this_calculation": ["Our DFT code, PBE+D3 DFPT Γ-point phonons, permittivity and Born charges with their ground state (24 atoms, 90 k-points, 360-point k-mesh for the field's response in a reduced basis, spin-polarised): 21 min on 16 vCPUs (AMD EPYC)."]}}